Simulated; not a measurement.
{"formula": "Tl2Te3", "space_group": "Cc", "property": "relaxed structure and ground state", "method": {"name": "BLYP", "program": "dft", "in_general": "The crystal is relaxed with density functional theory in a plane-wave PAW code, using BLYP, a GGA functional, with spin. DFT starts from a learned potential's guess (PET-MAD or PET-OMat) where that lies near the starting structure, and from the starting structure too where the guess goes far. A few collinear magnetic orders are tried wherever a moment survives, and the relaxation keeps the starting symmetry unless such an order lowers it. All this is at 0 K, for perfectly ordered crystals, without zero-point energy, spin–orbit coupling, a Hubbard U or long-range dispersion forces.", "caveats": ["Spin–orbit coupling, which is left out, may narrow or close this gap. In our tests on 202 insulators with thallium, pooled over methods from PBE and r²SCAN to hybrids and G₀W₀, it took 0.15 eV off the gap in the median, and up to 1.0."]}, "values": {"volume_Å3_per_atom": 45.41, "density_g_per_cm3": 5.79, "formation_energy_eV_per_atom": -0.218, "band_gap_eV": 0.71, "least_direct_gap_eV": 0.85, "magnetic_order": "none"}, "structure": {"cell": {"a": 13.08, "b": 7.379, "c": 11.264, "beta": 123.35}, "sites": [["Tl", "4a", 0, -0.0761, 0], ["Tl", "4a", 0.082, 0.4213, 0.8006], ["Te", "4a", 0.2973, 0.2385, 0.5567], ["Te", "4a", 0.3198, 0.386, 0.16], ["Te", "4a", 0.3322, 0.035, 0.7919]], "relaxed_in": "BLYP", "starting_structure": "a calculated one from the Materials Project", "before_relaxation": {"space_group": "Cc", "cell": {"a": 12.097, "b": 6.817, "c": 10.457, "beta": 122.33}, "sites": [["Tl", "4a", 0, 0.005, 0], ["Tl", "4a", 0.0784, 0.4161, 0.7489], ["Te", "4a", 0.2714, 0.2302, 0.5261], ["Te", "4a", 0.2907, 0.3603, 0.1401], ["Te", "4a", 0.3293, 0.0441, 0.7971]]}}, "notes_on_the_results": {"notes": ["Relaxed Tl₂Te₃: space group Cc, 10 atoms in the primitive cell, 45.41 Å³ per atom, 5.79 g/cm³", "Neighbours: Tl1 has 6 Te at 3.50 to 3.94 Å and 1 Tl at 3.89 Å [1 more Te at 4.39 Å]. Tl2 has 5 Te at 3.32 to 3.95 Å and 1 Tl at 3.89 Å [2 more Te at 4.38 to 4.43 Å]. Te1 has 2 Te at 2.86 and 2.96 Å (101° apart) and 4 Tl at 3.69 to 3.95 Å. Te2 has 2 Te at 2.96 and 3.41 Å and 4 Tl at 3.50 to 3.68 Å. Te3 has 2 Te at 2.86 and 3.41 Å and 3 Tl (1 at 3.32, 1 at 3.59 and 1 at 3.75 Å).", "DFT ends in this structure both from the starting structure and from a learned potential's guess.", "Formation energy: −0.218 eV per atom, from hcp Tl (space group P6_3/mmc) and trigonal Te (space group P3_121).", "Magnetism: no moments survive from a start with parallel spins.", "Band gap (BLYP): 0.71 eV, indirect, from a point near k = (0, 0.62, 0) to a point near k = (0.27, 0.28, 0.02). The least direct gap is 0.85 eV, at a point near k = (0, 0.33, 0). Spin–orbit coupling, which is left out, may narrow or close this gap. In our tests on 202 insulators with thallium, pooled over methods from PBE and r²SCAN to hybrids and G₀W₀, it took 0.15 eV off the gap in the median, and up to 1.0. Here k is in the reciprocal axes of the conventional cell."]}, "run_times": {"this_calculation": ["BLYP single point, 2 runs (10 atoms, spin-polarised): 14 s (36 k-points) and 15 s (30 k-points) on 4 vCPUs (AMD EPYC).", "BLYP relaxation, 5 runs (10 atoms): from 9 s (18 k-points, 2 steps) to 2.0 min (63 k-points, 19 steps) on 4 vCPUs (AMD EPYC), summing to 3.6 min.", "BLYP relaxation (10 atoms, 100 k-points, 2 steps): 8 s on 16 vCPUs (AMD EPYC).", "BLYP single point with band energies (10 atoms, 60 k-points, bands at 88 k-points): 32 s on 16 vCPUs (Intel Xeon).", "BLYP single point with band energies, 2 runs (10 atoms, 60 k-points): 24 s (bands at 45 k-points) and 26 s (bands at 48 k-points) on 4 vCPUs (AMD EPYC).", "Together these used 30 vCPU-minutes."]}}